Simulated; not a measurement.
{"film": "amorphous Ga–Zn oxide (Ga:Zn = 2:1)", "defect": "one added H", "method": "Plane-wave PAW DFT in VASP 6.6.1, with the potentials In_d, Ga_d_GW, Zn, O and H, at 450 eV, in a periodic amorphous cell of about 72 metal atoms, made self-consistent at the one k-point (¼, ¼, ¼). Each run begins with a rough one in PBEsol, which in a charged cell gives a BRMIX warning, as it starts from neutral atoms. Every run is a single point at a structure that r²SCAN relaxed in our DFT code, in a cell that a learned potential had quenched. A defect's structure is a minimum from a search about one site. It needn't be the lowest there, nor its charge the stable one. The cell has one defect for about 100 O, and a uniform background cancels any charge. Its O are matched to the perfect film's by the least movement, which also names any vacant site, and a distance from the defect is from the nearest of that site and its H. r²SCAN and LAK are meta-GGAs, and HSE06 is a screened hybrid. A quadrupole coupling, as NMR sees it, is C_Q = eQV_zz/h, where V_zz is the largest principal value in size of the electric field gradient at the nucleus, with the atoms at rest and no spin. η is that tensor's asymmetry, from 0 to 1, and near 1 the sign of C_Q means little. Q is 2.85783 for ²H, −25.58 for ¹⁷O, 772 for ¹¹⁵In, 107 for ⁷¹Ga and 122 for ⁶⁷Zn, in mb (Pyykkö, Mol. Phys. 116, 1328, 2018), the last good to 8%. The cores are frozen, so their polarisation is left out. The atoms described are any H, any hydroxyl's O, the nearest metal to any H on metal and, where electrons are trapped, the nearby metal or pair of metals whose spheres gain most s electrons in r²SCAN. Beside an H, those must also match the metals that hold the electrons in our DFT code. If that leaves no O or no metal, the most changed one is added, which is that within 4 Å whose 1s level the defect moves most, up or down. In, Ga and Zn count as bonded to O within 2.65, 2.35 and 2.5 Å, and to H within 2.45, 2.2 and 2.25, and H to O within 1.3.", "film's_making": "The film is modelled by 8 cubic, periodic and stoichiometric cells of 168 atoms, with no surface and no hydrogen of their own. A learned potential cooled each from a melt, at 10 K/ps from 1,900 to 700 K, at no pressure. r²SCAN relaxed the cells to zero pressure, though a cube keeps a shear stress of about 1 GPa, and aged them: it put a vacancy (neutral, and +2) or a proton at each O, or a hydride beside each metal atom, relaxed, undid that and relaxed again, and kept any form that was over 0.04 eV lower with no O–O or metal–metal bond. A wider search can still find lower ones. A sputtered or ALD film isn't made so, and its structure may differ.", "known_errors": "Against PySCF's r²SCAN with all electrons in 11 small molecules, the gradients at In, Ga and Zn were on average 10 to 12% too small with the usual potentials, and 2 to 4% with semicore ones, which free the next s and p shells. With either they were about 4% too small at O, and 3% too large at H. In four cells of amorphous InGaZnO₄, semicore potentials raised In's by 10%, Ga's by 9% and Zn's by 4%. No value here is corrected for that. In five defects' cells with the usual potentials, a cutoff of 600 eV or four k-points moved an element's in r²SCAN by under 1% on average. No larger cell was tried, and no second code has repeated a film.", "lab_check": "Against seven measured couplings of Zn, Ga and O in crystalline oxides and hydroxides, r²SCAN's median miss was 20%, which misses our bar of 15%, LAK's 20% and HSE06's 18%. r²SCAN's were 20 to 26% too small at three Ga, 43% at the one Zn, and up to 17% too large at three O. With semicore potentials, which we tried afterwards, its median miss was 18%. We found none at In or H, or in a film.", "series": "Quadrupole couplings: added H atoms in amorphous Ga–Zn oxide (Ga:Zn = 2:1)", "cell": {"name": "cell 1, site 114", "atoms_with_no_defect": "Ga48 Zn24 O96", "side_Å": 12.83, "film's_density_g/cm³": 5.08}, "charge": "−1", "hydrogen_is": "a hydroxyl", "atoms_within_4_Å_of_the_defect_or_described_below,_by_their_numbers_in_this_cell,_xyz_in_Å": "H 168: 0.00 0.00 0.00; O 89: -0.16 -0.83 0.48; O 109: 1.78 1.53 -0.89; Ga 4: 0.17 -2.49 -0.43; Ga 20: 1.38 -1.23 1.92; O 166: -0.70 2.72 -0.61; O 84: 1.03 2.05 1.80; Ga 35: 0.46 2.30 -1.99; O 148: 1.74 -2.51 0.58; O 114: 2.82 0.04 1.59; Ga 45: 2.70 1.70 0.78; O 140: 0.37 -0.26 3.30; Ga 37: -0.21 3.16 1.07; O 152: -0.19 1.08 -3.20; O 156: -3.32 1.26 -0.29; O 159: -1.39 -3.47 -0.32; O 130: 0.65 -3.06 -2.10; Zn 50: -2.52 2.58 -1.35; O 162: 3.11 -0.86 -2.14; O 102: -0.05 -2.81 2.68; O 120: -1.74 2.85 1.99; Ga 33: 3.24 1.02 -1.93; Ga 30: 0.65 1.58 3.56; Zn 58: 3.17 -2.33 -0.68; Ga 47: -0.98 -1.51 3.72; Ga 13: -3.29 -1.53 2.85", "about_this_form": ["Its H is bonded as at charge +1, and metals nearby trap the two further electrons. Except in Ga-rich films with no In, such forms nearly always lie over their site's form at +1 in HSE06, even with the Fermi level at the conduction edge.", "The film doesn't go back once this defect is undone, so its changes include a lasting rearrangement."], "nuclei": [{"nucleus": "²H of atom 168", "is": "a hydroxyl's H", "neighbours_(and_how_many_O_each_metal_has)": "nearest O at 0.966 and 2.51 Å; its O has Ga at 1.93 Å (4 O), Ga at 2.15 Å (6 O)", "C_Q_MHz": {"r²SCAN": 0.303, "LAK": 0.304, "HSE06": 0.304}, "η": {"r²SCAN": 0.05, "LAK": 0.05, "HSE06": 0.05}}, {"nucleus": "¹⁷O of atom 89", "is": "a hydroxyl's O", "neighbours_(and_how_many_O_each_metal_has)": "Ga at 1.93 Å (4 O), Ga at 2.15 Å (6 O); H at 0.966 Å", "from_the_defect_Å": 0.97, "in_the_perfect_film": "Ga at 1.86 Å (4 O), Ga at 1.88 Å (4 O), Ga at 1.92 Å (4 O)", "moved_from_there_Å": 2.85, "in_the_perfect_film_in_r²SCAN": {"C_Q_MHz": 6.11, "η": 0.32}, "C_Q_MHz": {"r²SCAN": -6.78, "LAK": -6.86, "HSE06": -6.83}, "η": {"r²SCAN": 0.9, "LAK": 0.84, "HSE06": 0.9}}, {"nucleus": "⁷¹Ga of atom 47", "is": "a metal with a share of the trapped electrons", "neighbours": "O at 1.89, 1.91 and 1.95 Å; nearest metal Ga at 2.47 Å", "from_the_defect_Å": 4.14, "in_the_perfect_film": "O at 1.76, 1.86, 1.87 and 1.87 Å; nearest metal Ga at 2.97 Å", "moved_from_there_Å": 0.39, "s_electrons_gained_in_r²SCAN": 0.1, "in_the_perfect_film_in_r²SCAN": {"C_Q_MHz": -19.5, "η": 0.91}, "C_Q_MHz": {"r²SCAN": -26.8, "LAK": -28.0, "HSE06": -27.9}, "η": {"r²SCAN": 0.2, "LAK": 0.19, "HSE06": 0.2}}, {"nucleus": "⁷¹Ga of atom 13", "is": "a metal with a share of the trapped electrons", "neighbours": "O at 1.85, 1.86 and 1.93 Å; nearest metal Ga at 2.47 Å", "from_the_defect_Å": 4.62, "in_the_perfect_film": "O at 1.80, 1.82, 1.83 and 1.88 Å; nearest metal Ga at 2.99 Å", "moved_from_there_Å": 0.35, "s_electrons_gained_in_r²SCAN": 0.06, "in_the_perfect_film_in_r²SCAN": {"C_Q_MHz": 15.0, "η": 0.48}, "C_Q_MHz": {"r²SCAN": 16.7, "LAK": 17.4, "HSE06": 17.3}, "η": {"r²SCAN": 0.44, "LAK": 0.53, "HSE06": 0.47}}], "other_atoms_within_4_Å": {"columns": "the atom (and its neighbours), its distance from the defect in Å, C_Q in MHz in the perfect film in r²SCAN, the same here in r²SCAN, LAK and HSE06, and η here in r²SCAN", "rows": ["O 109 (Ga3) 2.51 4.94 4.69 4.29 4.92 0.80", "Ga 4 (4 O) 2.54 20.2 29.9 29.9 31.0 0.49", "Ga 20 (6 O, was 4 O) 2.66 -20.0 -21.2 -21.5 -21.9 0.54", "O 166 (Ga2Zn) 2.88 4.83 4.84 4.47 5.02 0.89", "O 84 (Ga3) 2.92 5.56 5.59 5.22 5.79 0.31", "Ga 35 (4 O) 3.07 13.1 15.4 15.4 15.9 0.56", "O 148 (Ga2Zn) 3.11 5.66 4.28 3.97 4.42 0.51", "O 114 (Ga3) 3.24 5.87 5.80 5.48 6.02 0.15", "Ga 45 (5 O) 3.29 -11.2 -11.8 -12.0 -12.2 0.67", "O 140 (Ga3, was Ga2) 3.33 4.91 6.21 5.86 6.41 0.28", "Ga 37 (4 O) 3.34 17.2 14.1 14.1 14.8 0.53", "O 152 (Ga2Zn) 3.39 5.71 5.42 5.02 5.61 0.74", "O 156 (GaZn2) 3.57 5.12 5.34 4.94 5.51 0.66", "O 159 (Ga2Zn2) 3.75 3.67 -3.15 -3.01 -3.26 0.81", "O 130 (GaZn2, was GaZn3) 3.77 -3.69 4.80 4.62 4.90 0.59", "Zn 50 (3 O) 3.86 46.0 45.8 46.3 46.7 0.81", "O 162 (Ga2Zn) 3.87 6.16 6.21 5.82 6.41 0.14", "O 102 (Ga3Zn, was Ga2Zn) 3.88 3.70 3.09 2.94 -3.19 0.98", "O 120 (Ga2Zn) 3.89 5.20 5.14 4.81 5.29 0.65", "Ga 33 (4 O) 3.91 -13.1 -13.4 -13.6 -14.1 0.28", "Ga 30 (4 O) 3.95 15.7 -15.8 -15.7 -16.2 0.91", "Zn 58 (4 O) 4.00 -16.0 -17.7 -17.8 -18.0 0.70"]}, "run_times": ["r²SCAN ground state, with core levels and field gradients, in VASP, 2 runs (168 to 169 atoms): 550 to 654 s each on 16 vCPUs (AMD EPYC, Intel Xeon).", "LAK ground state, with core levels and field gradients, in VASP (169 atoms): 766 s on 16 vCPUs (AMD EPYC).", "HSE06 ground state, with core levels and field gradients, in VASP (169 atoms): 4,429 s on 16 vCPUs (AMD EPYC)."]}